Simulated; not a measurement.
{"subject": "Diffusion of one Ti adatom on two layers of pseudomorphic Ti on Ta(110)", "series": ["Adatoms on two layers of pseudomorphic Ti on Ta(110), in which the adatom changes", "Ti adatoms on Ta(110), with a pseudomorphic cap beneath them, in which the cap changes"], "substrate": "The cell has Ta₄₈Ti₃₂ and one adatom, in 11.37 × 11.37 Å at 109°, and is 24.7 Å high. It was cut from the bcc crystal (a = 3.281 Å in PBEsol), with close-packed rows along x, and its lowest 32 atoms are held. The added element's arrangement is a chosen model, begun on the sites that continue the metal's own stacking, and wasn't compared with others, such as mixed, clustered or misfitted ones. The clean slab was relaxed in each semilocal method, also from one random shake, which found nothing lower by over 0.02 eV. No other reconstruction was tried, whatever the real face does.", "method": {"PBEsol": "Plane-wave PAW in the DFT code, with a cutoff of 420 eV (the middle of a smooth one), 3 × 3 k-points centred on Γ, Gaussian smearing of 0.15 eV extrapolated to zero, and a dipole correction. Spin is collinear, with a free moment. Each site and saddle is converged to 0.03 eV/Å on DFT's own forces, and each saddle's DFT curvature along its path is negative or nearly zero, unless a doubt says otherwise. Forces had an SCF tolerance of 1e-6 eV an atom, which is looser than the default. Each energy had the default, and the program's search for lower electronic states. In a magnetic slab that search keeps the order of the slab's moments.", "r²SCAN+rVV10": "Converged in the same way at its own lattice constant (+0.4%), with a cutoff of 450 eV. Its points began at PBEsol's, and it had no search of its own for other sites or paths.", "RPBE": "Converged in the same way at its own lattice constant (+1.8%), with a cutoff of 420 eV. Its points began at PBEsol's, and it had no search of its own for other sites or paths.", "search": "The learned potential PET-MAD-S v1.6.0 and then PET-OMat-S v1.0.0, corrected to this case's 33 PBEsol points, proposed the structures. From 8 unlike places it found 1 site and traced 2 paths between sites. Exchange with the surface's atoms isn't covered. Every energy here is DFT's, but which sites a saddle joins, and the stability of each point in other directions, rest on that corrected potential.", "left_out": "The energies have no zero-point or thermal part, and no spin–orbit coupling. The cell is neutral, and the surface has no defects but those named."}, "known_errors": ["No measurement on a strained, capped, alloyed or partly covered metal was compared. Against 87 measured barriers on flat faces, mostly of metals, r²SCAN+rVV10's median error is 26% (0.08 eV), more often too high than too low, which misses our mark of 20%. Between cases that share an adatom or a substrate and differ by over 0.1 eV, it has the right order in 169 of 186 pairs, with a mean error of 47% of the mean difference. The measurements have errors too, and those of different laboratories sometimes differ severalfold. On the 67 that all three have, the median errors are 25% in r²SCAN+rVV10, 26% in PBEsol and 19% in RPBE.", "Against 26 measured adsorption energies of metal atoms, nearly all on metals, r²SCAN+rVV10's median error is 26% (0.53 eV; always guessing the measured median gives 15%), and it binds too strongly in 21. That misses our mark of 10%.", "A harder search from other starts, begun on another potential, was made for 24 random cases of this sort. It changed none of 31 barriers by over 0.03 eV, and 2 more had a value in only one of the searches. Rearranged structures are only met by chance, and it met one over 0.1 eV below the usual search's lowest in 1 of those cases. In one its lowest site was 1.6 eV (20%) higher.", "In 15 random cases on flat metals, two more layers with a finer k-mesh and more vacuum changed barriers by a mean of 0.01 eV (2% of their mean size) and at most 0.03 eV, and adsorption energies by a mean of 0.04 eV (1% or less of their mean size) and at most 0.14 eV. In 1 case the larger cell gave no barrier. In one more the two cells' lowest sites were unlike structures, 2.8 eV apart.", "In 11 random cases on flat metals, a wider cell changed barriers by a mean of 0.01 eV (3% of their mean size) and at most 0.07 eV, and adsorption energies by a mean of 0.04 eV (1% of their mean size) and at most 0.11 eV. In one more the two cells' lowest sites were unlike structures, 1.1 eV apart."], "meanings": "An adsorption energy is from the clean slab and the free atom, and is negative where the atom binds. A barrier for hopping is the highest saddle on the lowest route that was found from the adatom's lowest site to a copy of it, less that site's energy. A structure counts as rearranged, and not as a site, if an atom of the slab has left its place, or if the adatom lies over 2 Å below where it would touch the slab from above (by covalent radii).", "energies_eV": {"barrier for hopping, in the easiest direction": {"PBEsol": 0.127, "r²SCAN+rVV10": 0.235, "RPBE": 0.143}, "barrier for hopping, in any other direction": {"PBEsol": 0.158, "r²SCAN+rVV10": 0.319, "RPBE": 0.184}, "adsorption energy": {"PBEsol": -4.691, "r²SCAN+rVV10": -4.156, "RPBE": -3.875}}, "agreement_between_methods": ["The barrier for hopping spans 0.108 eV among these 3 methods, or 64% of their mean size.", "The adsorption energy spans 0.816 eV among these 3 methods, or 19% of their mean size.", "In r²SCAN+rVV10 and RPBE the saddle that is given here for another direction is the lower one, so there it gives the easiest direction's barrier.", "They agree on the sign of each energy that more than one of them gives."], "rates_per_second": {"about": "At 25, 100, 250 and 400 °C, for crossing one copy of that saddle from the site that its barrier counts from, by transition-state theory with no tunnelling or recrossing. Every method takes PBEsol's prefactors, which treat the adatom alone, on a held slab, as a quantum harmonic oscillator. The prefactors haven't been checked against measurements, and an error of 0.1 eV in a barrier changes a rate 49-fold at 25 °C and 5.6-fold at 400 °C.", "hopping, in the easiest direction": {"prefactor": "1.2e12, 1.2e12, 1.2e12, 1.2e12 (from vibrations of 1.2, 1.9 and 6.2 THz at the site, and 2.2 and 5.4 THz across the saddle)", "note": "The barrier is under 3 kT from 250 °C in PBEsol, and from 400 °C in RPBE. The motion is then no longer by separate hops, and the rate is only a scale.", "PBEsol": "8.3e9, 2.2e10, 6.9e10, 1.3e11", "r²SCAN+rVV10": "1.2e8, 7.8e8, 6.3e9, 2.0e10", "RPBE": "4.4e9, 1.4e10, 4.8e10, 9.8e10", "fastest_over_slowest": "67, 29, 11, 6.4"}, "hopping, in any other direction": {"prefactor": "1.1e12, 1.1e12, 1.1e12, 1.1e12 (from vibrations of 1.2, 1.9 and 6.2 THz at the site, and 2.2 and 5.8 THz across the saddle)", "note": "The barrier is under 3 kT from 400 °C in PBEsol. The motion is then no longer by separate hops, and the rate is only a scale.", "PBEsol": "2.3e9, 7.9e9, 3.2e10, 7.0e10", "r²SCAN+rVV10": "4.4e6, 5.3e7, 9.0e8, 4.4e9", "RPBE": "8.3e8, 3.5e9, 1.8e10, 4.5e10", "fastest_over_slowest": "5.3e2, 1.5e2, 36, 16"}}, "routes_in_PBEsol": {"barrier for hopping, in the easiest direction": "The route runs along [001]. On the corrected potential the route has 1 move, of 3.3 Å, and advances by (1.9, 2.7) Å.", "barrier for hopping, in any other direction": "The route runs across [001]. On the corrected potential the route has 1 move, of 2.8 Å, and advances by (2.8, 0.0) Å."}, "sites_and_saddles_in_PBEsol": {"lowest site": {"place": "the site atop an atom", "nearest_neighbours_A": "1 Ti at 2.20", "height_over_the_clean_slab's_outermost_atom_A": 1.83, "most_displaced_atom_of_the_slab": "Ti, by 0.41 Å", "adatom's_Hirshfeld_moment_muB_along_the_top_layer's": 1.06, "change_in_the_work_function_eV": -0.36, "atoms_around_the_adatom_A": "Ti 0.00 0.00 0.00; Ti 0.02 0.15 -2.19; Ti 1.07 -2.40 -1.77; Ti -2.72 0.37 -1.66; Ti -1.63 -2.25 -1.69; Ti 2.77 -0.01 -1.76; Ti -1.12 2.65 -1.66; Ti 1.76 2.51 -1.71"}, "saddle of the hop in the easiest direction": {"energy_over_the_lowest_site_eV": 0.127, "place": "0.2 Å from a long bridge (the lattice's own site)", "nearest_neighbours_A": "2 Ti at 2.57, 1 Ti at 2.82, 1 Ti at 3.02", "height_over_the_clean_slab's_outermost_atom_A": 1.87, "most_displaced_atom_of_the_slab": "Ti, by 0.17 Å", "adatom's_Bader_charge_e": -0.08, "adatom's_Hirshfeld_moment_muB_along_the_top_layer's": 1.35, "change_in_the_work_function_eV": -0.34, "adatom's_rough_share_of_the_motion_along_the_path": 0.77, "atoms_around_the_adatom_A": "Ti 0.00 0.00 0.00; Ti -1.06 -1.20 -2.00; Ti 0.78 1.40 -2.00; Ti 1.73 -1.22 -1.87; Ti -1.98 1.40 -1.79; Ti 0.30 -0.21 -4.05"}, "saddle of the hop in another direction": {"energy_over_the_lowest_site_eV": 0.158, "place": "a short bridge", "nearest_neighbours_A": "2 Ti at 2.50, 1 Ti at 2.98", "height_over_the_clean_slab's_outermost_atom_A": 1.92, "most_displaced_atom_of_the_slab": "Ti, by 0.34 Å", "adatom's_Hirshfeld_moment_muB_along_the_top_layer's": 1.17, "change_in_the_work_function_eV": -0.38, "adatom's_rough_share_of_the_motion_along_the_path": 0.78, "atoms_around_the_adatom_A": "Ti 0.00 0.00 0.00; Ti 1.41 -0.12 -2.06; Ti -1.41 0.05 -2.07; Ti 0.26 2.36 -1.81; Ti -0.41 -2.49 -1.80; Ti -2.60 2.62 -1.73; Ti 2.35 -2.77 -1.89"}}, "clean_surface": {"work_function_eV": {"PBEsol": 4.32, "r²SCAN+rVV10": 4.11, "RPBE": 3.97}, "top_layer's_d_band_centre_from_the_Fermi_level_eV": {"PBEsol": {"Ti": 1.23}}, "largest_Hirshfeld_moment_of_an_atom_muB": {"PBEsol": 0.16, "r²SCAN+rVV10": 1.31, "RPBE": 0.81}}, "free_atom": {"moment_muB": {"PBEsol": 4.0, "r²SCAN+rVV10": 4.0, "RPBE": 3.7}, "note": "Each is that method's lowest state, while the real atom has 2 unpaired electrons (by ASE's table)."}, "run_times": ["r²SCAN+rVV10 relaxation of a bulk metal in the DFT code (1 atoms): 12 s on 8 vCPUs (AMD EPYC).", "r²SCAN+rVV10 relaxation of a clean slab (80 atoms): 3,222 s on 16 vCPUs (AMD EPYC).", "PBEsol relaxation of a bulk metal in the DFT code (1 atoms): 8 s on 8 vCPUs (AMD EPYC).", "PBEsol relaxation of a clean slab, 2 runs (80 atoms): 653 to 3,130 s each on 16 vCPUs (AMD EPYC, Intel Xeon).", "search for sites and paths on the learned potential PET-MAD-S v1.6.0 (81 atoms): 1,449 s on 8 vCPUs (AMD EPYC).", "PBEsol single points that steer the search in the DFT code, 12 runs (81 atoms): 1,625 to 3,367 s each on 16 vCPUs (AMD EPYC, Intel Xeon, Intel Xeon 6975P-C).", "search for sites and paths on the learned potential PET-OMat-S v1.0.0, corrected to the DFT points so far (81 atoms): 402 s on 16 vCPUs (AMD EPYC).", "search for sites and paths on the learned potential PET-OMat-S v1.0.0, corrected to the DFT points so far, 2 runs (81 atoms): 116 to 239 s each on 8 vCPUs (AMD EPYC).", "PBEsol points that settle a minimum, and its search for lower states, in the DFT code (81 atoms): 1,366 s on 16 vCPUs (AMD EPYC).", "PBEsol points that settle a saddle, and its search for lower states, in the DFT code (81 atoms): 3,148 s on 16 vCPUs (Intel Xeon Platinum 8488C).", "PBEsol points that settle a saddle, and its search for lower states, in the DFT code (81 atoms): 1,867 s on 32 vCPUs (AMD EPYC 9755).", "PBEsol single point of a clean slab, with the search for lower states, in the DFT code (80 atoms): 2,446 s on 16 vCPUs (Intel Xeon 6975P-C).", "PBEsol states of a free atom in the DFT code (1 atoms): 24 s on 8 vCPUs (AMD EPYC).", "PBEsol single points for the adatom's vibrations in the DFT code, 3 runs (81 atoms): 1,623 to 4,831 s each on 16 vCPUs (AMD EPYC, Intel Xeon).", "r²SCAN+rVV10 single point of a clean slab, with the search for lower states, in the DFT code (80 atoms): 1,212 s on 16 vCPUs (AMD EPYC).", "r²SCAN+rVV10 states of a free atom in the DFT code (1 atoms): 146 s on 8 vCPUs (AMD EPYC).", "r²SCAN+rVV10 points that settle a minimum, and its search for lower states, in the DFT code (81 atoms): 2,180 s on 16 vCPUs (AMD EPYC).", "convergence of a site or saddle in the DFT code, with no result as it ran out of memory: 3,626 s on 16 vCPUs (Intel Xeon).", "r²SCAN+rVV10 points that settle a saddle, and its search for lower states, in the DFT code (81 atoms): 3,028 s on 32 vCPUs (Intel Xeon).", "r²SCAN+rVV10 points that settle a saddle, and its search for lower states, in the DFT code (81 atoms): 3,455 s on 16 vCPUs (AMD EPYC).", "RPBE relaxation of a bulk metal in the DFT code (1 atoms): 9 s on 8 vCPUs (AMD EPYC).", "RPBE relaxation of a clean slab, 2 runs (80 atoms): 335 to 713 s each on 16 vCPUs (AMD EPYC).", "RPBE single point of a clean slab, with the search for lower states, in the DFT code (80 atoms): 927 s on 16 vCPUs (Intel Xeon).", "RPBE states of a free atom in the DFT code (1 atoms): 65 s on 8 vCPUs (AMD EPYC).", "RPBE points that settle a minimum, and its search for lower states, in the DFT code (81 atoms): 2,357 s on 16 vCPUs (Intel Xeon).", "RPBE points that settle a saddle, and its search for lower states, in the DFT code, 2 runs (81 atoms): 1,583 to 1,907 s each on 16 vCPUs (AMD EPYC)."]}